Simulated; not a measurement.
{"formula": "Y4RhAl", "space_group": "F-43m", "property": "vacancy", "of": {"defect": "Rh vacancy", "charge": 0}, "method": {"name": "r²SCAN supercell, relaxed in a fixed cell", "program": "dft", "known_error": "In 25 pure metals the vacancy's energy was 0.3 eV from the measured one on average and up to 1.1 eV off; no alloy or metallic compound was checked, and of magnetic compounds only two oxides, whose O vacancies were 0.3 and 0.9 eV too high."}, "notes": ["It is in a supercell of 48 atoms that repeats every 9.6 Å.", "In the compound the chemical potential of Rh is at most its element's, and wherever it is lower, the vacancy costs less by as much."], "values": {"formation_energy_with_its_atom_put_in_its_element_eV": 2.54, "the_same_with_no_atom_moved_eV": 2.67, "element_as": "fcc Rh (space group Fm-3m)", "change_of_net_moment_muB": 0.0}, "structure": {"cell": {"a": 13.52}, "sites": [["Y", "16e", 0.1015, 0.1015, 0.1015], ["Y", "24f", 0.3126, 0, 0], ["Y", "24g", 0.5574, 0.25, 0.25], ["Rh", "16e", 0.8921, 0.8921, 0.8921], ["Al", "16e", 0.3275, 0.3275, 0.3275]], "relaxed_in": "r²SCAN", "starting_structure": "a calculated one from the Materials Cloud three-dimensional crystals database, as copied in the data set Massive Atomic Diversity"}, "ground_state": {"method": "r²SCAN", "program": "dft", "energy_above_hull_meV_per_atom": 0, "magnetic_order": "none"}, "notes_on_the_results": {"notes": ["Relaxing moves the nearest atoms: 6 Y by 0.01 Å outwards on average.", "A learned potential (PET-OMat) gave DFT its first guess, and found no other low minimum by pushing the atoms around this vacancy."]}, "run_times": {"this_property": ["The learned potential PET-OMat, relaxations of a supercell with a vacancy (47 atoms, 1 defect position): 33 s on 16 vCPUs (AMD EPYC).", "r²SCAN relaxation in a fixed cell, 2 runs (16 k-points): 41 s (48 atoms, 4 steps) and 44 s (47 atoms, 5 steps) on 16 vCPUs (AMD EPYC).", "r²SCAN single point, 5 runs: from 17 s (24 atoms, 6×6×6 k-mesh) to 3.6 min (47 atoms, 16 k-points, spin-polarised) on 16 vCPUs (AMD EPYC), summing to 9.4 min.", "r²SCAN single point (24 atoms, 32 k-points): 19 s on 4 vCPUs (AMD EPYC).", "Together these used 3.1 vCPU-hours.", "Its runs, timed or not, include those on the perfect crystal, but not any shared ones behind its element's energy."]}}